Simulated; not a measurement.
{"formula": "K3Sm2DyS6", "space_group": "C2/m", "property": "Bader charges", "method": {"name": "r²SCAN+rVV10, with Bader's analysis of the density", "program": "our DFT code", "known_error": "In our tests on ten compounds of lanthanides with 4f in the core, our DFT code's charge on the lanthanide was 0.03 to 0.08 e higher than VASP's, and no other element's differed by more."}, "notes": ["A Bader charge is not an oxidation state: in a salt it's usually smaller, and in an alloy it also counts how the atoms share the space.", "Our own script averages the atoms' charges, and gives any maximum of the density on a bond between two like atoms of a non-metal or metalloid to those atoms.", "The remaining notes are on the crystal's structure and ground state.", "Sm and Dy are calculated as trivalent, with their 4f electrons held in the core, so those moments and levels are left out. Their PAW files are pslibrary's, regenerated with an added f projector that was set by agreement with VASP.", "Sm's empty 4f level may really lie below the conduction band, and narrow the gap.", "The gap in r²SCAN+rVV10 is usually too narrow, unless a real 4f level lies inside it."], "values": {"mean_charges_e": {"K": 0.8, "Sm": 1.95, "Dy": 1.97, "S": -1.38}, "mean_basin_volumes_Å3": {"K": 20.8, "Sm": 17.8, "Dy": 15.8, "S": 33.5}}, "structure": {"cell": {"a": 7.065, "b": 12.237, "c": 7.647, "beta": 107.94}, "sites": [["K", "2a", 0, 0, 0], ["K", "4g", 0, 0.3326, 0], ["Sm", "4h", 0, 0.1666, 0.5], ["Dy", "2d", 0, 0.5, 0.5], ["S", "4i", 0.2411, 0, 0.707], ["S", "8j", 0.2329, 0.336, 0.7069]], "relaxed_in": "r²SCAN+rVV10", "starting_structure": "a calculated one from the Alexandria database"}, "ground_state": {"method": "r²SCAN+rVV10", "program": "our DFT code", "energy_above_hull_meV_per_atom": 1, "magnetic_order_without_4f_moments": "none"}, "run_times": {"this_property": ["Our DFT code, r²SCAN+rVV10 single point with Bader charges (12 atoms, 135 k-points): 16 s on 16 vCPUs (Intel Xeon)."]}}